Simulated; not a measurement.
{"formula": "Eu5(BO3)3Cl", "space_group": "C222_1", "property": "magnetic ground state among collinear orders", "method": {"name": "r²SCAN", "program": "dft", "known_error": "On compounds whose moments are Eu's in our tests, it told rightly whether a magnet has a net moment or is an antiferromagnet in 40 of 65, gave a net moment to 25 of the 51 antiferromagnets, and gave moments to all 6 that have no magnetic order. Its competing phases and elements may have used any of our builds. Put on one zero, their energies agreed within 0.13 meV per atom in nine of ten, but about one magnetic run in fifty ended in another state."}, "notes": ["The moments are spins alone, and a site's is that within a sphere whose radius is about 0.4 of its atom's shortest bond.", "A label such as Eu1 counts that element's sites, in the structure's order.", "r²SCAN can make the volume of a compound of divalent Eu 5% too small.", "r²SCAN puts europium's filled 4f states too high, so the real gap may be much wider than r²SCAN's."], "caution": "Some of these results are doubtful; see the notes after them.", "values": {"magnetic_order": "ferromagnetic", "kind_of_order_is_decided_in_this_method": true, "net_moment_μB_per_formula_unit": 35.0, "magnetisation_T": 1.57, "site_moments_μB": {"Eu1": 6.75, "Eu2": 6.73, "Eu3": 6.77, "Eu4": 6.68}, "list_of_orders": [{"order": "parallel spins", "energy_meV_per_magnetic_atom": 0}, {"order": "spins opposed in none of the Eu2–Eu3 pairs at 3.68 Å, none of the Eu4–Eu4 pairs at 3.72 Å, half of the Eu1–Eu2 pairs at 3.73 Å, half of the Eu1–Eu4 pairs at 3.84 Å, none of the Eu4–Eu4 pairs at 5.29 Å, none of the Eu2–Eu2 pairs at 5.32 Å and none of the Eu3–Eu3 pairs at 5.36 Å", "energy_meV_per_magnetic_atom": 2.2}, {"order": "spins opposed in half of the Eu2–Eu3 pairs at 3.68 Å, none of the Eu4–Eu4 pairs at 3.72 Å, none of the Eu1–Eu2 pairs at 3.73 Å, none of the Eu1–Eu4 pairs at 3.84 Å, none of the Eu4–Eu4 pairs at 5.29 Å, none of the Eu2–Eu2 pairs at 5.32 Å and all of the Eu3–Eu3 pairs at 5.36 Å", "energy_meV_per_magnetic_atom": 2.5}]}, "structure": {"cell": {"a": 9.958, "b": 14.168, "c": 7.365}, "sites": [["Eu", "4a", 0.238, 0, 0], ["Eu", "4b", 0, 0.3645, 0.25], ["Eu", "4b", 0, 0.6372, 0.25], ["Eu", "8c", 0.1325, 0.1272, 0.5616], ["B", "4a", 0.6289, 0, 0], ["B", "8c", 0.1988, 0.2129, 0.9698], ["O", "4a", 0.4891, 0, 0], ["O", "8c", 0.1196, 0.147, 0.8848], ["O", "8c", 0.1469, 0.3005, 0.0117], ["O", "8c", 0.1676, 0.3074, 0.5096], ["O", "8c", 0.1952, 0.4994, 0.1638], ["Cl", "4b", 0, 0.0507, 0.25]], "relaxed_in": "r²SCAN", "starting_structure": "a calculated one from the Materials Project"}, "ground_state": {"method": "r²SCAN", "program": "dft", "energy_above_hull_meV_per_atom": 26}, "notes_on_the_results": {"notes": ["By their coarse meshes of k-points, the list's energies can be several meV off.", "Going by its formulas, the lowest mixture of competing phases holds more trivalent Eu than the crystal does. r²SCAN binds that ion too weakly, and so puts the crystal too low against that mixture.", "The pairs that O or Cl bridges at over 140° are Eu–O–Eu at 5.32 to 5.70 Å (159 to 176°); and Eu–Cl–Eu at 5.79 Å (148°) and 6.00 Å (153°).", "This is the lowest state found from 77 collinear starts. The list's distances and energies, per Eu, are from rougher runs with fewer k-points, on the structure relaxed from parallel spins. With the full k-points, and relaxed only where that promised a gain, the best other state lies 2.2 meV per Eu higher. The list leaves out further states, from +2.6 up."]}}